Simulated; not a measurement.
{"material": "amorphous SiO₂/largely crystalline HfO₂ with an oxide layer of 75% Nb and 25% Be", "family": "dipole layers between amorphous silica and largely crystalline hafnia", "design": {"dopant": "Nb", "codopant": "Be", "share": 25}, "added_cations_1e14_per_cm2": {"Be": 1.81, "Nb": 5.44}, "method": "Learned potentials made this structure. NEP89 quenched the two films, and PET-MAD relaxed them, and then, with every mass set to 25 u, melted the middle of the stack at 5000 K, held it at 3200 K for 4.5 ps, cooled it to 1400 K in 9 ps and then to 100 K, and relaxed it. r²SCAN at 500 eV (PAW, Γ point, dipole correction) then relaxed it for up to 12 steps, towards 0.12 eV/Å. Atoms tagged 0 stayed where the potentials put them, and those tagged 2 moved as one body. The undoped stacks' and crystalline oxides' values were calculated beforehand in the DFT code, with the same PAW files. A threshold shift is the vacuum step of a blank, which is the same stack with a layer of HfO₂, less this stack's.", "check_against_measurements": "This method missed its check: for six elements, differences between mean shifts were 0.32 V off, where 0.25 was allowed and predicting no change gives 0.44. That supports a large change's direction, and not its size. The other quantities are unchecked. No measured shift was compared for Be. No measured shift was compared for Nb.", "limits": "There is no silicon channel, gate metal or fixed charge, and the layer was put at the interface by hand. The potentials have no explicit long-range electrostatics. PET-MAD's energies favour large dipoles more than r²SCAN's do, so it probably exaggerates differences between layers. The slab's free faces can set its gap. The melt's height is fixed by an assumed volume for each oxide, which the added thickness mostly repeats.", "note": "This is one small glass. Its step scatters from glass to glass by 0.6 to 1.2 V, depending on the layer, so only the mean of many is a prediction. A state's shares are as the DFT code divides it among the atoms, and another division would give other shares.", "zero_of_the_shifts": "The blank only adds HfO₂ to HfO₂, which should shift nothing, yet its vacuum step lies 0.26 ± 0.05 V from that of the stack with no layer, for an unknown cause. So the zero of these shifts is unsure by about that much, and those from the blank were mostly more negative than the measured ones. This layer's mean shift is negative from the blank and positive from the stack with no layer, so the calculation doesn't show which way it moves a threshold.", "threshold_shift_of_all_cells_V": {"mean": -0.161, "standard_error": 0.064, "cells": 128, "mean_from_the_stack_with_no_layer": 0.104}, "r2SCAN": {"vacuum_step_hafnia_less_silica_eV": -1.341, "slab_gap_eV": 2.933, "highest_filled_state_shares": {"O": 0.93, "Si": 0.07, "Hf": 0.0, "Nb": 0.0, "Be": 0.0}, "lowest_empty_state_shares": {"O": 0.31, "Si": 0.0, "Hf": 0.05, "Nb": 0.65, "Be": 0.0}, "threshold_shift_V": -0.281, "largest_force_left_eV_per_angstrom": 0.105, "dopants": {"Be": {"effective_coordination_number": 2.77, "oxygen_bond_angstrom": 1.527, "share_of_its_oxygens_on_Si": 0.75, "share_of_its_oxygens_on_Hf": 0.25}, "Nb": {"effective_coordination_number": 4.87, "oxygen_bond_angstrom": 1.946, "share_of_its_oxygens_on_Si": 0.15, "share_of_its_oxygens_on_Hf": 0.85}}, "Si_O_Si_bridges": 42, "oxygens_on_one_Si": 11, "O_O_bonds": 0}, "structure_from_the_learned_potentials": {"cell_angstrom": [10.5, 10.5, 29.0], "elements": "O Si O Si O O O Si Si Si Si O O O O O O O Si O O O O O O O O Si Si O O O Si Si Si Si O O O O O Si O Si Si O O Si O O O Si Si Si O O Si O O O O O O O O O O Si Si O O Si O O O O Hf O Hf O Hf O O O O O O O Hf O O O O Hf O Hf Hf Hf Hf Hf O O O O O O O O Hf Hf O O O O O O O O Hf Hf O O Hf O Hf O O Hf O Hf O Hf O O Hf O Hf O Hf Hf O Hf O O Nb O Nb O O O O Nb O O O O O O Nb O O Be O Be O Nb Nb O O", "tags": "1110001101110111100011001101110100101100111100011110000000010000010000011221121111111212211212212211222212111121112221121222222221121121221211221111111111111111111111111", "positions_angstrom": [[8.603, 7.079, 11.616], [2.953, 3.37, 13.169], [5.887, 3.434, 10.931], [8.991, 2.382, 6.304], [5.299, 9.043, 7.203], [9.316, 6.219, 5.218], [9.767, 1.393, 14.733], [5.587, 9.853, 12.503], [4.609, 7.704, 7.786], [2.145, 5.703, 11.216], [4.937, 2.2, 11.43], [1.742, 0.519, 10.641], [9.418, 9.768, 7.565], [1.902, 2.26, 12.756], [7.139, 5.173, 9.543], [3.063, 7.06, 11.386], [4.457, 5.081, 9.479], [3.86, 3.095, 8.091], [1.38, 1.75, 6.663], [6.755, 5.609, 5.21], [2.725, 4.715, 12.327], [4.65, 7.853, 9.351], [10.026, 8.776, 5.217], [5.055, 3.831, 5.951], [7.219, 6.215, 13.635], [8.8, 0.935, 9.954], [8.08, 2.36, 7.657], [5.799, 4.981, 10.377], [9.959, 6.904, 10.756], [1.18, 10.381, 13.29], [10.437, 7.407, 7.415], [5.636, 0.729, 11.59], [5.292, 5.45, 5.884], [2.692, 6.386, 6.235], [2.758, 1.068, 9.454], [8.342, 5.941, 8.843], [5.912, 6.254, 11.434], [9.693, 5.712, 9.673], [0.071, 2.704, 6.576], [8.96, 0.892, 5.599], [2.05, 4.82, 9.815], [9.207, 2.072, 13.301], [0.691, 6.326, 11.611], [1.127, 0.983, 12.109], [9.948, 10.167, 6.067], [8.339, 5.241, 7.403], [8.464, 3.611, 5.384], [7.925, 1.163, 8.748], [5.336, 4.434, 17.907], [10.133, 1.629, 12.061], [4.412, 2.721, 12.879], [4.161, 2.634, 6.569], [5.199, 0.071, 7.718], [8.218, 5.172, 5.784], [0.951, 0.298, 6.064], [2.693, 2.35, 5.897], [10.4, 7.28, 5.784], [2.547, 5.174, 7.328], [3.906, 0.121, 8.696], [10.306, 8.289, 9.893], [8.208, 7.57, 8.684], [5.4, 6.366, 7.251], [3.919, 6.022, 5.2], [6.625, 0.3, 8.425], [1.715, 1.569, 8.226], [3.677, 2.082, 10.384], [4.995, 1.237, 6.592], [9.597, 8.398, 8.415], [3.162, 4.442, 8.655], [3.12, 7.67, 7.129], [1.366, 6.71, 5.383], [7.104, 7.064, 12.276], [0.076, 6.199, 20.098], [1.785, 9.642, 23.795], [1.786, 6.144, 23.8], [10.372, 7.878, 17.946], [4.108, 4.277, 19.598], [1.783, 2.642, 23.796], [3.808, 7.57, 15.961], [2.757, 4.229, 17.759], [4.331, 1.003, 19.599], [7.062, 0.899, 16.167], [2.866, 2.639, 19.665], [5.443, 6.07, 20.123], [3.194, 0.789, 15.069], [4.19, 4.394, 21.786], [7.82, 7.962, 17.997], [9.439, 4.4, 21.785], [2.936, 7.893, 23.371], [4.982, 9.594, 20.06], [8.088, 9.674, 19.948], [9.443, 7.892, 21.786], [7.428, 6.157, 16.491], [2.932, 0.892, 23.368], [6.711, 0.895, 21.983], [1.451, 6.175, 18.379], [0.35, 9.642, 22.266], [5.6, 6.144, 22.27], [4.203, 7.725, 19.664], [9.33, 4.548, 19.676], [9.436, 0.899, 21.783], [1.465, 4.394, 21.981], [9.476, 9.646, 23.734], [9.474, 2.647, 23.736], [7.875, 1.851, 18.751], [9.478, 6.144, 23.742], [5.402, 2.688, 20.155], [7.665, 3.571, 15.932], [9.131, 8.04, 19.688], [6.707, 2.784, 17.447], [6.715, 4.395, 21.98], [1.683, 9.499, 16.524], [10.364, 2.688, 20.072], [3.32, 7.858, 14.155], [4.186, 0.894, 21.786], [7.037, 6.144, 23.799], [4.227, 9.645, 23.744], [0.05, 0.756, 18.233], [1.28, 2.609, 18.328], [8.182, 0.894, 23.368], [2.572, 0.319, 18.849], [4.227, 6.142, 23.739], [8.186, 7.893, 23.37], [1.47, 7.893, 21.98], [2.932, 4.392, 23.37], [7.034, 2.646, 23.797], [6.717, 7.892, 21.982], [5.596, 2.645, 22.27], [7.036, 9.643, 23.796], [9.153, 0.798, 19.707], [5.104, 7.222, 17.906], [5.598, 9.643, 22.271], [4.69, 5.762, 15.575], [8.048, 6.3, 19.799], [0.347, 2.644, 22.267], [1.432, 2.035, 16.486], [8.184, 4.394, 23.369], [1.461, 0.893, 21.979], [8.279, 5.031, 14.801], [0.349, 6.145, 22.27], [5.082, 1.275, 17.77], [1.104, 0.467, 15.261], [4.192, 7.9, 21.789], [4.224, 2.644, 23.738], [1.265, 9.646, 18.331], [8.979, 3.649, 13.474], [8.095, 0.063, 14.937], [5.038, 2.779, 15.853], [9.688, 9.682, 15.835], [7.89, 1.061, 13.309], [6.72, 8.666, 12.359], [3.913, 4.226, 16.168], [2.795, 3.825, 14.711], [2.908, 5.929, 19.741], [2.361, 8.16, 18.935], [5.654, 10.351, 14.077], [0.174, 9.52, 20.11], [2.263, 6.625, 16.662], [4.821, 0.563, 15.777], [9.637, 6.496, 15.394], [7.591, 8.707, 15.169], [4.169, 7.94, 10.716], [0.237, 4.447, 18.199], [3.336, 7.999, 12.698], [4.541, 9.428, 16.508], [6.762, 6.153, 18.262], [8.864, 7.881, 16.346], [7.697, 4.372, 18.498], [4.268, 9.031, 11.932]]}, "structure_after_r2SCAN": {"cell_angstrom": [10.5, 10.5, 29.0], "elements": "O Si O Si O O O Si Si Si Si O O O O O O O Si O O O O O O O O Si Si O O O Si Si Si Si O O O O O Si O Si Si O O Si O O O Si Si Si O O Si O O O O O O O O O O Si Si O O Si O O O O Hf O Hf O Hf O O O O O O O Hf O O O O Hf O Hf Hf Hf Hf Hf O O O O O O O O Hf Hf O O O O O O O O Hf Hf O O Hf O Hf O O Hf O Hf O Hf O O Hf O Hf O Hf Hf O Hf O O Nb O Nb O O O O Nb O O O O O O Nb O O Be O Be O Nb Nb O O", "tags": "1110001101110111100011001101110100101100111100011110000000010000010000011221121111111212211212212211222212111121112221121222222221121121221211221111111111111111111111111", "positions_angstrom": [[8.599, 7.019, 11.59], [2.877, 3.177, 13.115], [5.886, 3.314, 10.846], [8.991, 2.382, 6.304], [5.299, 9.043, 7.203], [9.316, 6.219, 5.218], [9.743, 0.966, 14.624], [5.567, 9.706, 12.43], [4.609, 7.704, 7.786], [2.094, 5.589, 11.226], [4.914, 2.11, 11.39], [1.776, 0.323, 10.554], [9.418, 9.768, 7.565], [1.924, 1.988, 12.675], [7.152, 5.129, 9.527], [3.069, 6.901, 11.368], [4.456, 5.054, 9.476], [3.86, 3.095, 8.091], [1.38, 1.75, 6.663], [6.755, 5.609, 5.21], [2.557, 4.549, 12.345], [4.643, 7.834, 9.35], [10.026, 8.776, 5.217], [5.055, 3.831, 5.951], [7.253, 5.962, 13.534], [8.811, 0.895, 9.926], [8.08, 2.36, 7.657], [5.808, 4.884, 10.342], [9.961, 6.877, 10.741], [1.252, 10.049, 13.163], [10.437, 7.407, 7.415], [5.572, 0.616, 11.564], [5.292, 5.45, 5.884], [2.692, 6.386, 6.235], [2.743, 1.022, 9.43], [8.342, 5.941, 8.843], [5.893, 6.127, 11.417], [9.704, 5.698, 9.646], [0.071, 2.704, 6.576], [8.96, 0.892, 5.599], [2.034, 4.75, 9.807], [9.19, 1.689, 13.212], [0.673, 6.284, 11.609], [1.164, 0.705, 12.035], [9.948, 10.167, 6.067], [8.339, 5.241, 7.403], [8.464, 3.611, 5.384], [7.922, 1.164, 8.743], [5.32, 4.007, 17.792], [10.158, 1.284, 12.002], [4.394, 2.672, 12.822], [4.161, 2.634, 6.569], [5.199, 0.071, 7.718], [8.218, 5.172, 5.784], [0.951, 0.298, 6.064], [2.693, 2.35, 5.897], [10.4, 7.28, 5.784], [2.547, 5.174, 7.328], [3.906, 0.121, 8.696], [10.308, 8.271, 9.894], [8.208, 7.57, 8.684], [5.4, 6.366, 7.251], [3.919, 6.022, 5.2], [6.625, 0.3, 8.425], [1.715, 1.569, 8.226], [3.628, 2.039, 10.378], [4.995, 1.237, 6.592], [9.597, 8.398, 8.415], [3.162, 4.442, 8.655], [3.12, 7.67, 7.129], [1.366, 6.71, 5.383], [7.102, 6.908, 12.241], [0.075, 5.681, 19.956], [1.767, 9.126, 23.66], [1.768, 5.628, 23.664], [10.38, 7.386, 17.797], [4.1, 3.773, 19.486], [1.766, 2.126, 23.66], [3.852, 7.144, 15.87], [2.735, 3.73, 17.703], [4.298, 0.496, 19.475], [7.073, 0.496, 16.076], [2.852, 2.127, 19.582], [5.442, 5.578, 19.989], [3.163, 0.367, 14.981], [4.172, 3.879, 21.651], [7.825, 7.495, 17.886], [9.422, 3.884, 21.649], [2.918, 7.377, 23.236], [4.956, 9.092, 19.933], [8.099, 9.178, 19.813], [9.426, 7.376, 21.651], [7.38, 5.74, 16.358], [2.914, 0.377, 23.233], [6.693, 0.379, 21.847], [1.47, 5.643, 18.245], [0.332, 9.126, 22.131], [5.583, 5.628, 22.135], [4.185, 7.228, 19.538], [9.321, 4.043, 19.535], [9.419, 0.383, 21.648], [1.447, 3.879, 21.846], [9.458, 9.13, 23.599], [9.456, 2.131, 23.6], [7.898, 1.423, 18.627], [9.46, 5.628, 23.606], [5.387, 2.186, 20.022], [7.579, 3.168, 15.778], [9.146, 7.545, 19.555], [6.692, 2.351, 17.316], [6.697, 3.88, 21.845], [1.664, 9.006, 16.366], [10.372, 2.178, 19.941], [3.342, 7.556, 14.1], [4.168, 0.378, 21.65], [7.019, 5.628, 23.663], [4.209, 9.129, 23.608], [0.02, 0.229, 18.084], [1.281, 2.101, 18.225], [8.164, 0.379, 23.232], [2.554, -0.16, 18.674], [4.209, 5.626, 23.604], [8.168, 7.377, 23.234], [1.452, 7.378, 21.844], [2.915, 3.876, 23.234], [7.016, 2.13, 23.661], [6.699, 7.377, 21.846], [5.579, 2.129, 22.134], [7.018, 9.127, 23.661], [9.136, 0.312, 19.562], [5.108, 6.768, 17.794], [5.58, 9.127, 22.135], [4.744, 5.353, 15.426], [8.049, 5.812, 19.682], [0.329, 2.129, 22.131], [1.399, 1.569, 16.378], [8.166, 3.879, 23.234], [1.443, 0.378, 21.844], [8.209, 4.643, 14.665], [0.331, 5.629, 22.135], [5.076, 0.852, 17.671], [1.084, 0.018, 15.152], [4.174, 7.384, 21.653], [4.206, 2.128, 23.603], [1.241, 9.133, 18.177], [8.958, 3.269, 13.382], [8.058, -0.345, 14.816], [4.938, 2.376, 15.763], [9.647, 9.236, 15.699], [7.868, 0.696, 13.198], [6.69, 8.508, 12.297], [3.882, 3.878, 16.086], [2.69, 3.516, 14.68], [2.903, 5.441, 19.63], [2.376, 7.66, 18.753], [5.667, 10.102, 14.018], [0.193, 9.005, 19.976], [2.376, 6.046, 16.545], [4.779, 0.175, 15.714], [9.612, 6.041, 15.284], [7.539, 8.296, 15.062], [4.125, 7.835, 10.699], [0.215, 3.938, 18.064], [3.328, 7.829, 12.67], [4.543, 9.012, 16.421], [6.766, 5.691, 18.149], [8.829, 7.438, 16.211], [7.695, 3.916, 18.339], [4.222, 8.903, 11.916]]}, "run_times": ["melt and quench of 2 cells with the learned potential PET-MAD, 64 runs (169 atoms): 3,645 to 6,798 s each on 4 vCPUs (AMD EPYC).", "r²SCAN relaxation, 128 runs (169 atoms): 113 to 1,267 s each on 16 vCPUs (AMD EPYC, Intel Xeon).", "HSE06 single point, 4 runs (169 atoms): 490 to 841 s each on 16 vCPUs (AMD EPYC, Intel Xeon)."]}